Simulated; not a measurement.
{"formula": "LaYO2(O2)", "space_group": "Cm", "property": "Bader charges", "method": {"name": "r²SCAN, with Bader's analysis of the density", "program": "our DFT code", "known_error": "In our tests on over 100 crystals, our DFT code's and VASP's mean charges of an element differed by 0.01 e in the median, and by about 0.3 e at most, in perchlorates, where our DFT code's match a calculation with all the electrons."}, "notes": ["Sites are numbered by element in the order of the structure's list, and are given only where an element's atoms differ by 0.05 e or more.", "A Bader charge is not an oxidation state: in a salt it's usually smaller, and in an alloy it also counts how the atoms share the space.", "Our own script averages the atoms' charges, and gives any maximum of the density on a bond between two like atoms of a non-metal or metalloid to those atoms.", "The remaining notes are on the crystal's structure and ground state.", "The gap in r²SCAN is typically 20 to 30% too narrow, by our tests."], "values": {"mean_charges_e": {"La": 2.13, "Y": 2.24, "O": -1.09}, "charges_of_unlike_sites_e": {"O1": -1.42, "O2": -1.38, "O3": -0.8, "O4": -0.77}, "mean_basin_volumes_Å3": {"La": 17.9, "Y": 12.8, "O": 13.5}}, "structure": {"cell": {"a": 6.66, "b": 3.981, "c": 6.462, "beta": 98.01}, "sites": [["La", "2a", 0, 0, 0], ["Y", "2a", 0.398, 0, 0.4614], ["O", "2a", 0.0522, 0, 0.387], ["O", "2a", 0.3546, 0, 0.1062], ["O", "2a", 0.624, 0, 0.7869], ["O", "2a", 0.7826, 0, 0.6462]], "relaxed_in": "r²SCAN", "starting_structure": "a calculated one from the Alexandria database"}, "ground_state": {"method": "r²SCAN", "program": "our DFT code", "energy_above_hull_meV_per_atom": 28, "magnetic_order": "none"}, "run_times": {"this_property": ["Our DFT code, r²SCAN single point with Bader charges (6 atoms, 500 k-points): 10 s on 4 vCPUs (AMD EPYC)."]}}